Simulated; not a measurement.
{"formula": "Y10Ga3Sb3", "space_group": "P-62m", "property": "electric field gradients and quadrupole couplings", "method": {"name": "r²SCAN", "program": "dft", "known_error": "In our tests on 74 crystals, none a known magnet or with a U, 83 quadrupole couplings lay typically 10% from the measured ones, but small ones can be far off, and in four salts with nearly degenerate d orbitals Fe's Mössbauer splittings were mostly 1.6 to 3 times too large."}, "notes": ["The gradients are for atoms at rest. Vzz is the tensor's principal value of largest size. A coupling is the size of eQVzz/h, for the isotope's tabulated quadrupole moment Q (Stone, IAEA, INDC(NDS)-0833, 2021). A site's number counts its element's sites in the structure's order.", "Spin–orbit coupling is left out, which can move the gradients at and beside Sb. In our tests it moved some heavy elements' by next to nothing, and Bi's in Bi₂Se₃ by over half.", "The gradients are those of the magnetic state, whose order, uneven filling of the orbitals or slight distortion can give a site a gradient or an asymmetry that the structure's symmetry forbids. Where it makes a site's atoms differ, the largest is given. An NQR line leaves out the hyperfine field of that order, which would split it."], "caution": "Some of these results are doubtful; see the notes after them.", "structure": {"cell": {"a": 8.756, "c": 6.529}, "sites": [["Y", "3f", 0.2408, 0, 0], ["Y", "3g", 0.7604, 0, 0.5], ["Y", "4h", "1/3", "2/3", 0.2399], ["Ga", "3f", 0.6069, 0, 0], ["Sb", "3g", 0.3967, 0, 0.5]], "relaxed_in": "r²SCAN", "starting_structure": "a calculated one from the Alexandria database"}, "values": {"sites": {"Y1": {"Vzz_1e21_V_per_m2": -7.77, "asymmetry": 0.75}, "Y2": {"Vzz_1e21_V_per_m2": -2.01, "asymmetry": 0.05}, "Y3": {"Vzz_1e21_V_per_m2": 0.78, "asymmetry": 0.0}, "Ga": {"Vzz_1e21_V_per_m2": 6.16, "asymmetry": 0.2, "isotope": "69Ga", "quadrupole_coupling_size_MHz": 25.5, "highest_NQR_line_MHz": 12.8}, "Sb": {"Vzz_1e21_V_per_m2": 10.0, "asymmetry": 0.39, "Vzz_axis": "along c", "isotope": "121Sb", "quadrupole_coupling_size_MHz": 131, "highest_NQR_line_MHz": 38.4}}}, "ground_state": {"method": "r²SCAN", "program": "dft", "energy_above_hull_meV_per_atom": 2, "magnetic_order": "ferromagnetic", "kind_of_order_is_decided_in_this_method": false}, "notes_on_the_results": {"notes": ["By Löwdin's projections, Sb's p orbital along the axis of Vzz holds 1.24 electrons, and the two across it 1.31 each on average. These counts move charge from anions to cations, so they compare only between sites with like neighbours, and to about 0.03 electron. In our tests an imbalance of under 0.2 electron followed the gradient poorly.", "At Y1, Y2, Y3 and Ga, a coarser mesh of k-points may change the gradient by up to a quarter, or by 0.04 × 10²¹ V/m² where it is small.", "The remaining notes are on the crystal's structure and ground state.", "The magnetic order is undecided, since the lowest states are too close to rank with confidence. DFT often gives a metal weak moments that the real one lacks, so this one's may not be real."]}, "run_times": {"this_property": ["r²SCAN single point with electric field gradients, 2 runs (16 atoms, spin-polarised): 81 s (288 k-points) and 1.8 min (640 k-points) on 16 vCPUs (AMD EPYC).", "r²SCAN single point (16 atoms, 288 k-points, spin-polarised): 99 s on 16 vCPUs (AMD EPYC).", "Together these used 76 vCPU-minutes."]}}